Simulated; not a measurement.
{"formula": "La4RuSn8", "space_group": "Pmm2", "property": "Bader charges", "method": {"name": "r²SCAN, with Bader's analysis of the density", "program": "our DFT code", "known_error": "In our tests on over 100 crystals, our DFT code's and VASP's mean charges of an element differed by 0.01 e in the median, and by about 0.3 e at most, in perchlorates, where our DFT code's match a calculation with all the electrons."}, "notes": ["Sites are numbered by element in the order of the structure's list, and are given only where an element's atoms differ by 0.05 e or more.", "A Bader charge is not an oxidation state: in a salt it's usually smaller, and in an alloy it also counts how the atoms share the space.", "Our own script averages the atoms' charges, and gives any maximum of the density on a bond between two like atoms of a non-metal or metalloid to those atoms.", "Electrons between the atoms, as in an electride, count as an atom's unless the density has a maximum there.", "The values leave out spin–orbit coupling."], "caution": "The crystal's structure or ground state is in some doubt; see the notes after the results.", "values": {"mean_charges_e": {"La": 1.41, "Ru": -1.02, "Sn": -0.58}, "charges_of_unlike_sites_e": {"La1": 1.36, "La2": 1.38, "La3": 1.38, "La4": 1.53, "Sn1": -0.54, "Sn2": -0.76, "Sn3": -0.84, "Sn4": -0.2, "Sn5": -0.77, "Sn6": -0.13, "Sn7": -0.82, "Sn8": -0.55}, "mean_basin_volumes_Å3": {"La": 24.3, "Ru": 22.9, "Sn": 31.3}}, "structure": {"cell": {"a": 4.53, "b": 4.649, "c": 17.593}, "sites": [["La", "1a", 0, 0, 0], ["La", "1b", 0, 0.5, 0.4924], ["La", "1c", 0.5, 0, 0.2011], ["La", "1d", 0.5, 0.5, 0.7048], ["Ru", "1a", 0, 0, 0.7911], ["Sn", "1a", 0, 0, 0.3506], ["Sn", "1a", 0, 0, 0.6438], ["Sn", "1b", 0, 0.5, 0.1545], ["Sn", "1b", 0, 0.5, 0.8616], ["Sn", "1c", 0.5, 0, 0.5368], ["Sn", "1c", 0.5, 0, 0.8625], ["Sn", "1d", 0.5, 0.5, 0.0413], ["Sn", "1d", 0.5, 0.5, 0.3428]], "relaxed_in": "r²SCAN", "starting_structure": "a calculated one from the Alexandria database"}, "ground_state": {"method": "r²SCAN", "program": "our DFT code", "energy_above_hull_meV_per_atom": 54, "magnetic_order": "antiferromagnetic", "kind_of_order_is_decided_in_this_method": false}, "notes_on_the_results": {"notes": ["The remaining notes are on the crystal's structure and ground state.", "The magnetic order is undecided, since the lowest states are too close to rank with confidence. Only some starts reach its moments, and DFT often gives such a metal moments that the real one lacks, so this one's may not be real."]}, "run_times": {"this_property": ["Our DFT code, r²SCAN single point with Bader charges (26 atoms, 128 k-points, spin-polarised): 3.6 min on 16 vCPUs (AMD EPYC)."]}}